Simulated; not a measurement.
{"formula": "Hf2ZrNi", "space_group": "P4/mmm", "property": "optical response and colour of a metal", "method": {"name": "r²SCAN", "program": "dft", "known_error": "In our tests on 21 metals, its reflectance near 633 nm missed the measured one by 4 percentage points in the median, but by 19 to 28 in copper, TiN and AuAl₂, and in an earlier test by 38 in VN."}, "notes": ["The spectrum is that of independent particles, without local fields or spin–orbit coupling. The free electrons' damping isn't calculated, but taken as 0.1 eV. The transitions between bands are smeared by 0.1 eV, and their lifetimes, which would smooth peaks and dips, are left out.", "A reflectance is a flat surface's at normal incidence, and the colour is that of its mirror reflection in daylight. They and ε are means over polarisations. The film is free-standing and has that mean ε, and the sunlight is AM1.5G. The sphere is far smaller than the wavelength, and a value for a range is a mean over photon energy.", "The lowest plasmon is taken as the first energy at which ε₁ rises through zero with an ε₂ under 2, or under 5 if that zero is sharp. The strongest peak of energy loss can lie far higher. Over 8 eV ε₁ often grazes zero, so the plasmon can be many eV wide, and another zero could have counted. Its energy hasn't been tested against measurement."], "structure": {"cell": {"a": 3.188, "c": 7.494}, "sites": [["Hf", "2g", 0, 0, 0.2898], ["Zr", "1c", 0.5, 0.5, 0], ["Ni", "1d", 0.5, 0.5, 0.5]], "relaxed_in": "r²SCAN", "starting_structure": "a calculated one from the Alexandria database"}, "values": {"unscreened_plasma_energy_of_free_electrons_eV": 4.03, "least_unscreened_plasma_energy_over_polarisations_eV": 3.83, "polarisation_of_plasmon_and_onset": "none, as they are those of the mean ε", "lowest_plasmon_eV": 9.38, "interband_onset_eV": null, "reflectance_percent": {"450 nm": 50, "550 nm": 62, "633 nm": 61, "650 nm": 62}, "permittivity_at_633_nm": {"ε1": -6.2, "ε2": 21}, "interband_ε2": {"0.5 eV": 88, "0.75 eV": 74, "1 eV": 50, "1.25 eV": 40, "1.5 eV": 34, "2 eV": 21, "3 eV": 13, "5 eV": 9.1}, "plasmonic_quality_−ε1/ε2_at_633_nm": 0.29, "colour_CIELAB": {"L*": 82, "a*": -3, "b*": 9, "C*": 10}, "sunlight_absorbed_by_an_opaque_piece_percent": 36, "daylight_through_a_10_nm_film_percent": 23, "width_of_hyperbolic_range_eV": 0.0, "absorption_of_a_small_sphere_in_water_um2_per_um3": {"400 to 700 nm": 17, "700 to 1350 nm": 3.9}, "mean_interband_ε2_from_800_to_2500_nm": 55}, "ground_state": {"method": "r²SCAN", "program": "dft", "energy_above_hull_meV_per_atom": 74, "magnetic_order": "none"}, "notes_on_the_results": {"notes": ["The free electrons' plasma energy is 4.03 eV (4.1 across c and 3.8 along c). The mean ε₁ first rises through zero at 3.21 eV, but with an ε₂ of 13 that is too damped to count as a plasmon. The lowest zero that is sharp, or has little loss, is the plasmon at 9.38 eV.", "The mean ε₂ of the transitions between bands is already over 1 at 0.3 eV, the lowest energy that is looked at, so no onset is given. A clear window, in which it stays under 1 just above the plasmon, is looked for only where the plasmon lies under 5 eV.", "The absorption of a small sphere of it in water has no strong, clear peak between 0.5 and 5 eV, but rises to 59 μm² per μm³ by 5 eV. The sphere's plasmon needs ε₁ near −3.5 and a small ε₂.", "From 3.07 eV to 3.36 eV, ε₁ is negative for one polarisation and positive for another, and that is the widest of several such stretches. But to count as hyperbolic it has to be larger in size than ε₂ in both, and no such range is 0.05 eV wide. Within that stretch it comes nearest at 3.21 eV, where ε is 0.65 + 13i across c and −1.3 + 13i along c."]}, "run_times": {"this_property": ["r²SCAN single point with independent-particle optics (4 atoms, 768 k-points, 192-point k-mesh for the optics, 85 bands, k·p interpolation between the k-points): 51 s on 4 vCPUs (Intel Xeon)."]}}